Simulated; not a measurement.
{"formula": "Sc3RhPtGa3Ge", "space_group": "P-6", "property": "relaxed structure and formation energy", "method": {"name": "r²SCAN", "program": "dft", "known_error": "On alloys and other crystals with few anions or none in our tests, it missed measured formation enthalpies by 0.05 eV per atom and volumes by 1.5% on average. Its competing phases and elements may have used one too. Put on one zero, their energies agreed within 0.13 meV per atom in nine of ten, but about one magnetic run in fifty ended in another state."}, "notes": ["A learned potential took the relaxation's first steps, and DFT finished it. No distortion of lower symmetry was looked for, except any that an order of spins or orbitals brings, so the crystal may be unstable against one.", "The values with spin–orbit coupling rest on a further run, with no atom moved. All the others leave it out.", "The hull is built from a list of measured and predicted phases of these elements, in the same method. Most of those were relaxed by a learned potential and then loosely by DFT, which in a few left the potential's cell as it was.", "In our tests the cohesive energies of 22 transition metals missed by 0.4 eV per atom on average, and a compound carries its elements' errors in proportion.", "The states at the Fermi level are averaged over about 0.1 eV.", "Our list of phases has no other structure of this formula, so none was compared."], "structure": {"cell": {"a": 6.867, "c": 3.82}, "sites": [["Sc", "3j", 0.0041, 0.4128, 0], ["Rh", "1a", 0, 0, 0], ["Pt", "1d", "1/3", "2/3", 0.5], ["Ga", "3k", 0.0112, 0.7572, 0.5], ["Ge", "1f", "2/3", "1/3", 0.5]], "relaxed_in": "r²SCAN", "before_relaxation": {"source": "a calculated one from the Open Quantum Materials Database", "space_group": "P-6", "cell": {"a": 6.911, "c": 3.843}, "sites": [["Sc", "3j", 0.0033, 0.4134, 0], ["Rh", "1a", 0, 0, 0], ["Pt", "1d", "1/3", "2/3", 0.5], ["Ga", "3k", 0.0114, 0.7571, 0.5], ["Ge", "1f", "2/3", "1/3", 0.5]]}}, "values": {"formation_energy_eV_per_atom": -0.981, "energy_above_hull_meV_per_atom": 0, "cohesive_energy_eV_per_atom": 4.94, "band_gap_eV": 0.0, "states_at_fermi_level_per_eV_per_atom": 0.41, "unenhanced_sommerfeld_coefficient_mJ_per_K2_per_mol_of_atoms": 0.95, "density_g_per_cm3": 7.61, "volume_Å3_per_atom": 17.33, "magnetic_order": "none", "formation_energy_with_spin_orbit_eV_per_atom": -0.98, "band_gap_with_spin_orbit_eV": 0.0, "states_at_fermi_level_with_spin_orbit_per_eV_per_atom": 0.41, "dimensions_of_bonding": 3, "is_polar": false, "nearest_neighbours_Å": {"Rh–Ga": 2.56, "Pt–Ga": 2.58, "Ga–Ge": 2.68, "Sc–Pt": 2.8}, "neighbours": {"Sc": "2 Pt at 2.80 Å, 1 Rh at 2.82 Å, 2 Ge at 2.84 Å, 6 Ga (2 at 3.02, 2 at 3.05 and 2 at 3.18 Å) and 4 Sc (2 at 3.55 and 2 at 3.63 Å)", "Rh": "6 Ga at 2.56 Å and 3 Sc at 2.82 Å", "Pt": "3 Ga at 2.58 Å and 6 Sc at 2.80 Å", "Ga": "2 Rh at 2.56 Å, 1 Pt at 2.58 Å, 1 Ge at 2.68 Å, 2 Ga at 2.96 Å and 6 Sc (2 at 3.02, 2 at 3.05 and 2 at 3.18 Å)", "Ge": "3 Ga at 2.68 Å and 6 Sc at 2.84 Å"}, "shortest_distances_of_other_pairs_Å": {"Rh–Rh": 3.82, "Pt–Pt": 3.82, "Ge–Ge": 3.82, "Pt–Ge": 3.96}, "lowest_mixture_of_other_formulas": [{"formula": "Sc3PtGa5", "space_group": "P-62m", "share_of_atoms": 0.5, "formation_energy_eV_per_atom": -0.868, "structure_is_by_analogy": true}, {"formula": "ScRhGe", "space_group": "P-62m", "share_of_atoms": 0.333, "formation_energy_eV_per_atom": -1.055, "structure_is_from": "the Materials Project"}, {"formula": "ScPtGa", "space_group": "Pnma", "share_of_atoms": 0.167, "formation_energy_eV_per_atom": -1.152, "structure_is_from": "the Materials Project"}], "energy_above_that_mixture_meV_per_atom": -3}, "notes_on_the_results": {"notes": ["The formation energy is relative to hcp Sc (ferromagnetic in r²SCAN, unlike the real metal; the moments lower it by about 40 meV per atom), fcc Rh, fcc Pt, α-Ga and diamond Ge.", "No lower state came from starting with parallel spins."]}, "run_times": {"relaxation_and_ground_state": ["The learned potential PET-MAD, first guess at the structure, which DFT may not use (9 atoms): 9 s on 4 vCPUs (AMD EPYC).", "r²SCAN single point, 5 runs (9 atoms): from 14 s (225 k-points, light settings) to 24 s (637 k-points) on 4 vCPUs (AMD EPYC), summing to 92 s.", "r²SCAN relaxation (9 atoms, 360 k-points, 6 steps): 14 s on 16 vCPUs (AMD EPYC).", "r²SCAN single point with band energies (9 atoms, 360 k-points, bands at 186 k-points): 16 s on 16 vCPUs (AMD EPYC).", "r²SCAN single point with density of states (9 atoms, 200 k-points, 1,600-point k-mesh for the density of states): 9 s on 16 vCPUs (AMD EPYC).", "r²SCAN+SOC single point with density of states (9 atoms, 200 k-points, 1,600-point k-mesh for the density of states): 43 s on 16 vCPUs (AMD EPYC).", "Together these used 29 vCPU-minutes."]}}